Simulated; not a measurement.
{"formula": "ScTi5Ga3", "space_group": "P6_3/mcm", "property": "altermagnetism and spin splitting", "method": {"name": "r²SCAN", "program": "dft", "known_error": "Its classing of a given order agreed with a second analysis for all 137 antiferromagnets in our tests, and r²SCAN overstated the largest splitting by 40% in the one metal that we set against photoemission (Yang et al., arXiv:2405.12575)."}, "notes": ["The remaining notes are on the crystal's structure and ground state.", "r²SCAN can give a metal moments that are too large, or that the real one lacks, and can choose the wrong order."], "caution": "Some of these results are doubtful; see the notes after them.", "structure": {"cell": {"a": 7.89, "c": 5.601}, "sites": [["Sc", "2b", 0, 0, 0], ["Ti", "4d", "1/3", "2/3", 0], ["Ti", "6g", 0.3447, 0, 0.25], ["Ga", "6g", 0.6703, 0, 0.25]], "relaxed_in": "r²SCAN", "starting_structure": "a calculated one from the Alexandria database"}, "values": {"is_altermagnet": true, "largest_spin_moment_within_a_sphere_μB": 0.84, "wave_type": "g", "mean_splitting_in_the_top_1_eV_of_filled_states_eV": 0.019, "mean_splitting_in_the_bottom_1_eV_of_empty_states_eV": 0.022, "largest_splitting_in_those_filled_states_eV": 0.146, "largest_spin_polarisation_of_a_current_percent": 0, "is_clearly_below_other_sorts_of_order": false, "best_other_order_less_best_altermagnet_meV_per_magnetic_atom": null}, "ground_state": {"method": "r²SCAN", "program": "dft", "energy_above_hull_meV_per_atom": 46, "magnetic_order": "antiferromagnetic"}, "notes_on_the_results": {"notes": ["Those differ slightly, which adds to the error of any difference between the runs, and can by itself fail a check.", "In the calculated order, spins are opposed in all of the Ti1–Ti1 pairs at 2.80 Å. An element's sites are numbered as they come in the structure. The real crystal's pattern can be another.", "It is an altermagnet, of g-wave type. No translation or inversion takes one spin's atoms to the other's, but a sixfold screw rotation does. So the two spins' bands are split, with a sign that changes across four surfaces through Γ. Of the orders that were searched, the best that isn't an altermagnet came out no higher than it. That compares the best order of each sort on the structure and k-points of the search's rougher runs, and so leaves out what each gains by relaxing. An order that alternates from cell to cell is no altermagnet. For each of the 3 distinct ways to double the cell, the one that is most like this order was also run, with no atom moved from this order's own relaxed structure. The lowest of those, which alternates across the (101) planes, lies within 4 meV per magnetic atom of it, which is too close to rank.", "The splittings leave out spin–orbit coupling, and are between each band and the same band of the other spin at its k-point. A mean splitting is over a mesh of 251 k-points that is skewed to keep off the planes where symmetry allows no splitting. The largest splitting found in the top 1 eV of the filled states is 0.15 eV, between −0.59 and −0.45 eV from the Fermi level, at a point near k = (0.33, 0.33, 0.08). Bands are paired in order of energy, which understates a splitting where they cross. By its symmetry, a current is unpolarised in every direction. Here k is in the reciprocal axes of the conventional cell.", "The remaining notes are on the crystal's structure and ground state.", "In its magnetic order, a distortion shifts atoms by up to 0.02 Å, which is averaged out in the structure that is given."]}, "run_times": {"this_property": ["r²SCAN single point with band energies (18 atoms, 441 k-points, bands at 125 k-points, spin-polarised): 93 s on 16 vCPUs (Intel Xeon).", "r²SCAN single point, 4 runs (spin-polarised): from 79 s (18 atoms, 288 k-points) to 6.4 min (36 atoms, 144 k-points) on 16 vCPUs, summing to 16 min.", "r²SCAN single point (36 atoms, 144 k-points, spin-polarised): 4.5 min on 16 vCPUs (AMD EPYC).", "Together these used 5.8 vCPU-hours."]}}